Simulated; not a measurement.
{"defect": "a vacancy of O", "place": "4.4 Å into the amorphous SiO₂ from interface 1, 4H-SiC(11-20) under SiO₂", "stack": "SiO₂ on 4H-SiC(11-20)", "series": ["the O vacancy in a stack of SiO₂ on 4H-SiC(11-20), by its depth at interface 1, 4H-SiC(11-20) under SiO₂"], "model": "The clean cell has 247 atoms and is 10.7 × 10.1 Å in the plane. It repeats 15 Å of 4H-SiC and 11 Å of amorphous SiO₂, with no vacuum. In the plane the 4H-SiC has r²SCAN's lattice constant (a = 3.078 Å). The film is one small, fully bonded network of about 2.2 g/cm³, which stands in for the glass. Interface 1 has seven Si–O, four C–Si and three C–O bonds to the film. Interface 2 has seven Si–O, five C–Si and two C–O bonds to the film. The cell is one of 48 networks that were annealed by switching bonds under a model of springs, with four H atoms on chosen sorts of site. The learned potential PET-MAD relaxed the lowest, and r²SCAN chose among eight for a low energy, a clean gap, a small field in the channel and a usual density. The cell was aged until 47 anneals and pushes with PET-MAD proposed nothing that r²SCAN put 0.01 eV lower. r²SCAN then relaxed its atoms and its period. A real interface has many local structures, and this is only one.", "method": "Plane-wave PAW DFT in our DFT code, with waves that fade out about a cutoff of 510 eV and end at 561, the one k-point (¼, ¼, ¼) and 0.01 eV of Gaussian smearing. The meta-GGA r²SCAN and the screened hybrid HSE06 each relaxed all the atoms, at a fixed lattice. The learned potential PET-MAD, which knows no charge, relaxed 48 starts near this site and proposed 12 forms. Rough neutral single points, and then the relaxed states' orbitals, suggested which charges could be stable with the Fermi level between about -1.6 and 4.7 eV on HSE06's scale below. No charge past ±4 was tried, nor past ±2 in a cell that differs from the clean one only by an O atom or an added H. r²SCAN relaxed the likeliest forms, and some that were built by rule, with the charge +2, +1 or 0. In each charge that it held, it also relaxed any new form among the lowest two that another learned potential found from those forms and 32 or more distortions. That search had two rounds, whose starts and forms are counted together, repeats included. The second had more and other distortions, and handed up to twice as many forms to r²SCAN. HSE06 relaxed the lowest of them and further starts, with the charge 0. Each charge's lowest state was then solved again, in every functional, with a free spin and a search for lower electronic states. A charge counts only if it stays at the defect. Its periodic images are removed by this study's own solution of Komsa and Pasquarello's model, with a Gaussian charge and a fitted dipole between layers of calculated permittivity, lined up at the far atoms. As a check, HSE06 relaxed each state again in a cell of twice the area, without that search. A layer's band edges are calculated apart, in the same functional on a k-mesh, and lined up by the potential at its inner atoms. They are the bulk material's, and lack a thin layer's confinement, though a monolayer's are those of the lone sheet. A crystal's have r²SCAN's shift from spin–orbit coupling, which nothing else has, and a glass's lie in the tails of its bands. No energy has vibrations or temperature.", "known_errors": "Against 10 measured levels of dangling bonds at Si and SiC under SiO₂, HSE06 was 0.58 eV off on average (28% of the gap). That failed our check, as it did no better between like cases than predicting no change. On Si its +1/0 levels were on average 0.31 eV too low (28%), and its 0/−1 levels 0.13 eV too high (12%). On SiC those of a C adatom over a second-layer C, which may not be the measured centre, were 2.01 eV too high (62%). On the hollow site, which was tried afterwards, its +1/0 level was 0.43 eV too low (13%), and its 0/−1 level 0.92 eV too high (28%). Against 46 measured levels of main-group defects in bulk crystals, placed in the middle of such stacks' channels, HSE06 gave a value for 43, and was 0.13 eV off on average (7% of the gap). That missed our marks, but beat predicting no change between like cases. Against 24 measured levels of transition metals placed likewise, HSE06 was 0.18 eV off on average (13% of the gap). That passed our check. Against 9 measured levels in insulators, which are less surely assigned, HSE06 gave a value for 7, and was 0.54 eV off on average (8% of the insulator's calculated gap), mostly too low. That missed our marks, but beat predicting no change between like cases. Against 36 measured valence offsets at insulators, HSE06 was 0.73 eV off on average (36% of their size), mostly too low. That missed our marks, but beat predicting no change between like cases. HSE06's isotropic hyperfine couplings were a median of 22% from 9 measured ones. That missed our marks, but beat predicting no change between like cases. A 4×4 k-mesh moved r²SCAN's formation energies of seven defects by up to 0.03 eV (about 1%) in a stack on Si that is 12 Å wide, and a Si vacancy's by 0.18 eV (about 5%) in one of 11 Å. The search for forms had one round unless the method says two, and it can miss a lower one, above all in a glass. After one round, a harder search put some charge over 0.1 eV lower in r²SCAN in 18 of 70 random defects, by 0.55 eV on average (19% of those formation energies) and up to 1.3. After two, a third round did so in 8 of 50 others, by 0.47 eV on average (23% of those formation energies) and up to 1.0. A state with fewer than two unpaired electrons had our DFT code's light search for lower electronic states, and its standard one lowered none of 180 such states. In 139 defects, VASP's r²SCAN levels on the same structures differed by 0.02 eV on average (0.8% of the first layer's HSE06 gap).", "notes": ["Other charges were tried only in r²SCAN, which gave none that HSE06 took up. This cell can't show a shallow level.", "The defect may have further levels in its own layer's wider gap, since a charge whose orbital lies in the bands of 4H-SiC can't be kept on it here."], "conventions": "Edges, levels and orbitals count from each functional's own valence edge of 4H-SiC, where that layer comes nearest to the defect. A formation energy has the Fermi level there, and exchanges atoms with O₂ molecules. Atoms keep their numbers in the clean stack. The near atoms' places count from the defect's centre, with z across the layers. Each is at its periodic image nearest that, so a bond may cross the cell's edge. An IAO charge is an atom's charge in our DFT code's intrinsic atomic orbitals.", "the_site_in_the_clean_stack_in_HSE06": {"atoms": [{"atom": "O204", "bonds_angstrom": ["Si 1.577", "Si 1.586"], "bond_angles_degrees": [146.6], "iao_charge": -0.93}], "distances_between_its_neighbours_angstrom": [3.03]}, "band_edges_eV": {"HSE06": {"4H-SiC": {"valence": 0.0, "conduction": 3.13}, "amorphous SiO₂": {"valence": -2.31, "conduction": 5.16}}, "HISS": {"4H-SiC": {"valence": 0.0, "conduction": 3.67}, "amorphous SiO₂": {"valence": -2.64, "conduction": 5.91}}, "TASK": {"4H-SiC": {"valence": 0.0, "conduction": 2.96}, "amorphous SiO₂": {"valence": -2.13, "conduction": 6.37}}, "r²SCAN": {"4H-SiC": {"valence": 0.0, "conduction": 2.6}, "amorphous SiO₂": {"valence": -1.9, "conduction": 4.46}}, "G₀W₀ from HSE06, in the bulk crystal, on HSE06's scale, with no like correction to the defect's levels": {"known_error": "G₀W₀'s edges aren't shown to be better than the hybrids'. It has no vertex terms or vibrations, its gap of Si is 1.41 eV, or 26% over the 1.12 measured at room temperature, and a start from r²SCAN made seven crystals' gaps 6 to 15% narrower.", "4H-SiC": {"valence": -0.68, "conduction": 3.01}}}, "lowest held charges as the Fermi level rises through the gap of 4H-SiC": {"HSE06": ["0"], "HISS": ["0"], "TASK": ["0"], "r²SCAN": ["0"]}, "charge_states": [{"charge": "0", "formation_energy_eV": {"HSE06": 4.58, "HISS": 4.93, "r²SCAN": 4.8}, "in_HSE06": {"net_spin_moment_mu_B": 0, "atoms": [{"atom": "Si177", "bonds_angstrom": {"O233": 1.62, "O227": 1.621, "O231": 1.633, "Si176": 2.354}, "bond_angles_degrees": [99.9, 103.9, 105.7, 113.2, 113.4, 120.1], "iao_charge": 1.38, "iao_charge_in_the_clean_stack": 1.85}, {"atom": "Si176", "bonds_angstrom": {"O240": 1.613, "O217": 1.624, "O219": 1.633, "Si177": 2.354}, "bond_angles_degrees": [105.8, 106.8, 107.4, 109.1, 112.4, 115.0], "iao_charge": 1.42, "iao_charge_in_the_clean_stack": 1.85}], "distances_across_the_defect_angstrom": {"Si177–Si176": 2.35}, "new_bonds_angstrom": {"Si176–Si177": 2.35}, "largest_move_of_a_host_atom_angstrom": {"within 5 Å": 0.56, "beyond": 0.19}, "localised_orbitals": [{"eV": -1.68, "spin": "both", "filling": 1.0, "share_on_the_near_atoms": 0.43, "largest_shares": {"Si177": 0.11, "Si176": 0.1, "O227": 0.06, "O240": 0.06}}], "included_correction_for_periodic_images_eV": 0.0, "near_atoms_angstrom": {"Si176": [0.56, -1.04, 0.39], "Si177": [-0.24, 1.15, 0.69], "O240": [-0.63, -1.85, -0.33], "O233": [0.41, 2.22, -0.35], "O219": [1.97, -1.16, -0.42], "O231": [-1.85, 1.45, 0.68], "O217": [0.8, -1.72, 1.85], "O227": [0.1, 1.49, 2.24], "Si167": [-2.04, -2.55, -0.69], "O207": [-3.32, -1.62, -0.4], "Si170": [0.86, 3.73, -0.65], "Si173": [1.38, 1.92, 3.09], "Si187": [3.25, -2.14, -0.66], "Si171": [-2.58, 2.53, 1.65], "O241": [-0.66, -0.92, -3.86], "O191": [-1.96, -2.8, -2.28], "O209": [2.25, 0.62, 3.4]}}, "change of HSE06's formation energy in a cell of twice the area, eV": -0.08}], "to_add_to_HSE06's_formation_energies_eV": {"with O from amorphous SiO₂ that is in equilibrium with the element Si": -4.29}, "charges_tried_and_not_held": {"r²SCAN": {"+2": "a hole lay in the stack's own filled states, wholly or in part", "+1": "a hole lay in the stack's own filled states, wholly or in part"}}, "agreement_of_the_functionals": {"formation_energies_of_one_sign": "1 of 1"}, "run_times": ["r²SCAN relaxation in our DFT code, 8 runs (246 to 247 atoms): 31 to 285 s each on 16 vCPUs (AMD EPYC, Intel Xeon).", "search of the defect's forms with the learned potential PET-MAD, 2 runs (246 atoms): 274 to 315 s each on 16 vCPUs (AMD EPYC).", "r²SCAN single point with a search for lower states in our DFT code, 2 runs (246 to 247 atoms): 78 to 217 s each on 16 vCPUs (AMD EPYC, Intel Xeon).", "r²SCAN rough single points on the proposed forms in our DFT code, 2 runs (246 atoms): 57 to 88 s each on 16 vCPUs (Intel Xeon).", "relaxations with a learned potential, and not DFT, 2 runs (246 atoms): 7 to 12 s each on one shared H100.", "HSE06 relaxation in our DFT code, 2 runs (246 to 247 atoms): 183 to 292 s each on 16 vCPUs (AMD EPYC, Intel Xeon 6975P-C).", "HSE06 single point with a search for lower states in our DFT code (247 atoms): 29 s on one H200.", "HSE06 single point with a search for lower states in our DFT code (246 atoms): 963 s on 16 vCPUs (AMD EPYC).", "HISS single point with a search for lower states in our DFT code (246 atoms): 2,004 s on 16 vCPUs (Intel Xeon).", "HISS single point with a search for lower states in our DFT code (247 atoms): 47 s on one H200.", "TASK single point with a search for lower states in our DFT code, 2 runs (246 to 247 atoms): 69 to 173 s each on 16 vCPUs (AMD EPYC, Intel Xeon).", "HSE06 relaxation in our DFT code, 2 runs (493 to 494 atoms): 749 to 1,022 s each on 32 vCPUs (AMD EPYC, Intel Xeon)."]}